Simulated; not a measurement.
{"fragment": "CH3C(CH3)NCCH2", "formula": "C5H8N", "face": "NiSi(010)", "about": "Part of a network of reactions for the thermal atomic layer deposition of NiSi on itself. The slab was cut from the crystal at rev-vdW-DF2's lattice (a = 5.156, b = 3.364, c = 5.600 Å), and is 6.7 Å thick, with its lowest 40% of atoms held and Ni and Si outermost. In rev-vdW-DF2 its surface energy is 16% above that of the lowest face that was tried, (111), at chemical potentials midway between those of the film's equilibria with its two neighbouring solids. In rev-vdW-DF2's tests of this slab with Cl, CO and an adatom, a finer k-mesh than the energies' moved an energy of adsorption by up to 0.01 eV (0.9%), a wider cell (where the site was the same) by 0.05 eV (3.9%), and more held layers by 0.03 eV (2.3%), where the percentages are of those energies' mean size. Large adsorbates in the wide cell also shift the top atoms sideways, by up to 0.5 Å, which those tests don't cover. ", "method": "Plane-wave PAW DFT. rev-vdW-DF2 made the structures and vibrations, from starts that learned potentials proposed, and r²SCAN+rVV10, optB88-vdW and RPBE are single points on those structures. optB88-vdW is close kin to rev-vdW-DF2, so their agreement shows little, and RPBE has no dispersion, so it binds large fragments too weakly. A star marks what is adsorbed. Each fragment is alone in its cell on a clean face, where a film that grows is crowded and rough. Energies are electronic, with no zero-point energy unless they say so. The slab is Ni40Si40, with its lowest 32 atoms held, in a cell of 1.16 nm² by 25 Å, with a dipole correction. Its k-mesh is 2×2 shifted for structures and 3×3 shifted for energies, which are extrapolated from a Gaussian smearing of 0.2 eV. Each energy had a search for lower electronic states. rev-vdW-DF2's also tested for a magnet, and the other methods have spin only where it found one. Free molecules and solids were relaxed in rev-vdW-DF2 too, in cells and meshes of their own, and each method has one cutoff for them and the slab. Atoms count as bonded within 1.22 times the sum of their covalent radii plus 0.1 Å, and hollows of different stacking aren't told apart. Wavenumbers are with the slab held still, so by the reduced mass the stretch of a bond to one of its atoms is too low, by up to about half where that atom is much the lighter.", "search": "The learned potential PET-MAD relaxed 112 starts, which were made by docking it at random sites. It then tried 96 changes to the lowest. Another learned potential relaxed 144 more starts. DFT relaxed 5 of the proposed structures.", "known_errors": ["Against 9 binding energies of H, O and small molecules on Ru, Rh and Ir, derived from measurements, the mean absolute error was 0.33 eV (29% of the mean size) in rev-vdW-DF2, 0.49 (43%) in r²SCAN+rVV10, 0.33 (29%) in optB88-vdW and 0.29 (25%) in RPBE. In rev-vdW-DF2, all of them were too strong. RPBE's error is mostly that of NH₃ and two alkanes, which it binds too weakly or not at all. In rev-vdW-DF2, 7 differences between them of over 0.2 eV (0.61 on average) were 25% off, and 100% had the right sign. So rev-vdW-DF2 missed our pass mark (0.2 eV and 25%, with differences under 50% off and 85% right in sign). Trends between faces are barely tested. No measured case had a halogen, a precursor or a large ligand, or was on Mo or a compound.", "A random 75 early fragments were searched again, about three times as hard and from another seed. In rev-vdW-DF2 that found a state over 0.1 eV lower (3% of a mean formation energy) in 6 of them, by at most 0.8 eV. The larger ones among them had had about 50 to 65 starts on PET-MAD, where later ones have 112."], "first_starts_that_became_something_else_on_PET-MAD": {"cyclo[C(CH3)2CH2CN]*": 1}, "formation_energy_eV": {"reaction": "5 CH4(g) + NH3(g) → CH3C(CH3)NCCH2* + 7.5 H2(g)", "rev-vdW-DF2": 3.86, "r²SCAN+rVV10": 4.18, "optB88-vdW": 3.78, "RPBE": 5.91, "range": "2.13 eV, 48% of their mean size (0.40 eV without RPBE)", "signs": "agree"}, "in_rev-vdW-DF2": {"bonded": "C to 1 Si (×3)", "bonds_to_the_slab_Å": {"C1–Si(s)": [1.94], "C4–Si(s)": [1.95], "C6–Si(s)": [2.0]}, "own_bonds_Å": {"C1–C4": 1.5, "C4–N5": 1.29, "N5–C6": 1.47, "C6–C7": 1.53, "C6–C11": 1.54}, "bader_charge_e": -1.75, "bader_charges_e": {"C1": -0.61, "C4": 0.06, "N5": -1.1, "C6": -0.21, "C7": 0.01, "C11": 0.02}, "work_function_eV": {"clean": 5.01, "with_it": 4.69}, "largest_move_of_a_slab_atom_Å": 0.2, "poses_and_their_eV_above_it_on_the_structures_mesh": [["C to 1 Si (×3)", 0.0], ["C to 1 Si (×3)", 0.04], ["C to 1 Ni; C to 1 Ni and 1 Si; N to 1 Si; C to 1 Si", 0.1], ["C to 1 Ni; C to 1 Ni and 1 Si; N to 1 Si", 0.2], ["C to 1 Si (×2); C to 1 Ni and 1 Si; N to 1 Si", 0.24]], "structure_Å": "C1 0.00 0.00 1.75; H2 -0.94 0.52 2.01; H3 0.75 0.14 2.54; C4 -0.27 -1.46 1.52; N5 0.43 -2.36 2.11; C6 0.15 -3.79 1.99; C7 -1.26 -4.13 2.48; H8 -1.42 -5.22 2.50; H9 -2.05 -3.68 1.87; H10 -1.38 -3.75 3.51; C11 1.18 -4.55 2.84; H12 2.20 -4.27 2.56; H13 1.06 -5.64 2.72; H14 1.03 -4.29 3.90; Si(s) 0.64 0.79 0.09; Si(s) -1.52 -1.64 0.03; Si(s) 0.58 -4.20 0.08"}, "run_times": ["a search for a fragment's poses with the learned potential PET-MAD (94 atoms): 685 s on 16 vCPUs (Intel Xeon).", "relaxations with a learned potential, and not DFT (94 atoms): 35 s on one shared H100.", "rev-vdW-DF2 relaxation of a slab, 6 runs (80 to 94 atoms): 40 to 192 s each on 16 vCPUs (AMD EPYC, Intel Xeon).", "rev-vdW-DF2 single point on a slab, with a search for lower electronic states, 4 runs (80 to 94 atoms): 38 to 660 s each on 16 vCPUs (Intel Xeon).", "r²SCAN+rVV10 single point on a slab, with a search for lower electronic states, 2 runs (80 to 94 atoms): 393 to 477 s each on 16 vCPUs (Intel Xeon).", "optB88-vdW single point on a slab, with a search for lower electronic states, 2 runs (80 to 94 atoms): 35 to 125 s each on 16 vCPUs (AMD EPYC, Intel Xeon).", "RPBE single point on a slab, with a search for lower electronic states, 2 runs (80 to 94 atoms): 28 to 46 s each on 16 vCPUs (AMD EPYC).", "rev-vdW-DF2 force constants of an adsorbate by finite differences in the DFT code, 3 runs (94 atoms): 509 to 719 s each on 16 vCPUs (AMD EPYC, Intel Xeon)."]}